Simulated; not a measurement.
{"step": "Ta(CH3O)2(NH)* → Ta(CH3O)2N* + H*", "face": "ε-TaN(10-11)", "about": "Part of a network of reactions for the thermal atomic layer deposition of TaN on itself. The slab was cut from the crystal at rev-vdW-DF2's lattice (a = 5.210, c = 2.913 Å), and is 9.2 Å thick, with its lowest 58% of atoms held and N outermost. In rev-vdW-DF2 it had the lowest surface energy of 12 endings with the film's own formula, of 4 low-index faces that aren't polar, each in its smallest cell. In rev-vdW-DF2's tests of this slab with Cl, CO and an adatom, a finer k-mesh than the energies' moved an energy of adsorption by up to 0.02 eV (0.7%), a wider cell (where the site was the same) by 0.006 eV (0.3%), and more held layers by 0.03 eV (1.1%), where the percentages are of those energies' mean size. Vibrations are taken on a rigid slab, so by the reduced mass the stretch of a bond to one of its N, other than H's, can be a quarter or more too low. The film is taken to be this form of the crystal, though it may grow in another, or be amorphous.", "method": "Plane-wave PAW DFT in our DFT code. rev-vdW-DF2 made the structures and vibrations, from starts that learned potentials proposed, and r²SCAN+rVV10, optB88-vdW and RPBE are single points on those structures. optB88-vdW is close kin to rev-vdW-DF2, so their agreement shows little, and RPBE has no dispersion, so it binds large fragments too weakly. A star marks what is adsorbed. Each fragment is alone in its cell on a clean face, where a film that grows is crowded and rough. Energies are electronic, with no zero-point energy unless they say so. The slab is Ta48N48, with its lowest 56 atoms held, in a cell of 1.12 nm² by 27.5 Å, with a dipole correction. Its k-mesh is 2×2 shifted for structures and 3×3 shifted for energies, which are extrapolated from a Gaussian smearing of 0.2 eV. Each energy had a search for lower electronic states. rev-vdW-DF2's also tested for a magnet, and the other methods have spin only where it found one. Wavenumbers are with the slab held still, so by the reduced mass the stretch of a bond to one of its atoms is too low, by up to about half where that atom is much the lighter. Reactants and products are each at their lowest found, and apart, from runs that aren't among those timed here. Atoms count as bonded within 1.22 times the sum of their covalent radii plus 0.1 Å, and hollows of different stacking aren't told apart.", "search": "The learned potential PET-MAD began 18 scans and 40 guesses with the bonds half made, and refined the lowest, which it also tried at 24 other places. Another learned potential climbed from 32 copies of the lowest tops. DFT tried 3 of the lowest paths, and a lower one may exist. Moves between sites and conformers are taken to be faster than the step. One calculator jumped between all these structures, which is the likely cause of any warning on its trajectory's energy.", "known_errors": ["Against 15 barriers of small molecules on Ru, Rh, Ir and NiAl, derived from measurements (three are those of functionals that match molecular beams, one of them RPBE), the mean absolute error was 0.41 eV (46% of the mean size) in rev-vdW-DF2, 0.50 (55%) in r²SCAN+rVV10, 0.35 (39%) in optB88-vdW and 0.16 (18%) in RPBE. On average rev-vdW-DF2 put the 7 from the gas 0.56 eV (77%) too low, the 5 splittings on the surface 0.29 eV (31%) too low and the 3 recombinations 0.28 eV (22%) too high. In rev-vdW-DF2, 29 differences between them of over 0.2 eV (0.87 on average) were 58% off, and 86% had the right sign. So rev-vdW-DF2 missed our pass mark (0.2 eV and 25%, with differences under 50% off and 85% right in sign). RPBE met it. Trends between faces are barely tested. No measured case had a halogen, a precursor or a large ligand, or was on Mo or a silicide.", "In all 26 whole reactions that were checked against tabulated enthalpies (of metal halides, carbonyls and RuO₄), all four methods put the way from the gaseous precursor to the film too far uphill, by a mean 1.6 to 1.9 eV a molecule (47% to 57% of the mean size). Their spread doesn't show this error, and how it's shared among the steps is unknown.", "A random 162 steps were searched again on PET-MAD alone, about three times as hard and from another seed. In rev-vdW-DF2 its top was over 0.1 eV lower (about 14% of a typical barrier) in 24, and that much higher in 11. Only 10 of the lower ones were converged saddles that lead to the products, and those were at most 0.5 eV lower.", "As a test of the program alone, VASP made r²SCAN+rVV10 single points on the same structures for 1099 steps of smaller fragments without spin. Its barriers differed from our DFT code's by a mean 0.004 eV (0.6% of their mean size), and by at most 0.03."], "outcome": "The top is a saddle that was converged on DFT's forces, with a negative curvature along its mode. DFT relaxations from its two sides gave the structures before and after it. Those could stop at 0.05 eV/Å, so either may be a shelf and no true minimum.", "top_above_the_reactants_eV": {"rev-vdW-DF2": 0.97, "r²SCAN+rVV10": 1.02, "optB88-vdW": 1.03, "RPBE": 1.01, "range": "0.06 eV, 6% of their mean size (0.06 eV without RPBE)"}, "reaction_energy_eV": {"rev-vdW-DF2": -0.7, "r²SCAN+rVV10": -0.75, "optB88-vdW": -0.73, "RPBE": -0.64, "range": "0.11 eV, 16% of their mean size (0.05 eV without RPBE)", "signs": "agree"}, "rates": {"about": "By transition-state theory, at kT/h over the highest in free energy of the top and the two sides, with no tunnelling, diffusion or count of equivalent paths. Where two fragments meet, a constant is per site, and is to be multiplied by both coverages. The adsorbate's atoms vibrate harmonically on a rigid slab, with imaginary modes and those under 50 cm⁻¹ raised to that, which understates the entropy of what is loosely bound.", "°C": [200, 300, 400], "forward": {"rev-vdW-DF2_zero_point_change_to_the_top_eV": -0.13, "rev-vdW-DF2_prefactor_over_the_top_at_300_°C_per_s": "7.3e+12", "log10_rate_constant_per_s": {"rev-vdW-DF2": [3.9, 5.5, 6.6], "r²SCAN+rVV10": [3.4, 5.1, 6.3], "optB88-vdW": [3.3, 5.0, 6.2], "RPBE": [3.5, 5.1, 6.3], "range": [0.6, 0.5, 0.4], "range_without_RPBE": [0.6, 0.5, 0.4]}}, "backward": {"rev-vdW-DF2_zero_point_change_to_the_top_eV": -0.05, "rev-vdW-DF2_prefactor_over_the_top_at_300_°C_per_s": "1.0e+13", "log10_rate_constant_per_s": {"rev-vdW-DF2": [-4.3, -1.3, 0.9], "r²SCAN+rVV10": [-5.4, -2.1, 0.2], "optB88-vdW": [-5.3, -2.0, 0.2], "RPBE": [-4.2, -1.1, 1.0], "range": [1.2, 1.0, 0.8], "range_without_RPBE": [1.1, 0.8, 0.7]}}}, "in_rev-vdW-DF2": {"apart": {"Ta(CH3O)2(NH)*": "Ta to 1 N and 4 Ta; O to 1 Ta; N to 2 Ta", "Ta(CH3O)2N*": "Ta to 1 N and 4 Ta; O to 1 Ta; N to 2 Ta", "H*": "H to 2 Ta"}, "along_the_path": {"before": {"eV_against_the_top_on_the_structures_mesh": -0.97, "parting_N12–H13_Å": 1.03, "bonded": "Ta to 1 N and 4 Ta; O to 1 Ta; N to 2 Ta"}, "top": {"eV_against_the_top_on_the_structures_mesh": 0.0, "parting_N12–H13_Å": 1.35, "bonded": "Ta to 1 N and 4 Ta; O to 1 Ta; N to 2 Ta; H to 1 N and 1 Ta"}, "after": {"eV_against_the_top_on_the_structures_mesh": -0.85, "parting_N12–H13_Å": 2.57, "bonded": "Ta to 1 N and 4 Ta; O to 1 Ta; N to 2 Ta; H to 1 N"}}, "at_the_top": {"bonds_to_the_slab_Å": {"Ta1–N(s)": [2.26], "Ta1–Ta(s)": [2.77, 3.02, 3.19, 3.22], "O6–Ta(s)": [2.14], "N12–Ta(s)": [2.17, 2.29], "H13–N(s)": [1.35], "H13–Ta(s)": [2.14]}, "own_bonds_Å": {"Ta1–O6": 2.07, "C2–O6": 1.44, "Ta1–O11": 1.88, "C7–O11": 1.41, "Ta1–N12": 1.97, "N12–H13": 1.35}, "bader_charge_e": -0.42, "bader_charges_e": {"Ta1": 1.84, "C2": 0.46, "O6": -1.19, "C7": 0.52, "O11": -1.14, "N12": -1.51}, "work_function_eV": {"clean": 4.28, "with_it": 3.62}, "d_band_centre_of_the_bonded_atoms_when_clean_eV": 0.9, "largest_move_of_a_slab_atom_Å": 0.22, "wavenumbers_cm-1": "1601i 37 75 91 99 101 113 125 156 165 195 218 231 360 369 426 442 510 667 999 1062 1103 1128 1129 1138 1152 1360 1416 1420 1424 1429 1435 1437 2901 2920 2969 2993 3001 3015", "structure_Å": "Ta1 0.00 0.00 1.28; C2 -1.92 -2.26 2.34; H3 -2.85 -2.14 1.77; H4 -1.81 -3.32 2.63; H5 -1.94 -1.63 3.24; O6 -0.79 -1.89 1.54; C7 2.43 1.46 2.80; H8 2.44 2.48 2.40; H9 2.52 1.50 3.90; H10 3.29 0.90 2.39; O11 1.22 0.82 2.45; N12 -1.43 1.29 0.86; H13 -2.78 1.44 0.78; Ta(s) 1.01 0.16 -1.29; Ta(s) -2.40 0.13 -0.86; Ta(s) -0.37 2.65 -0.46; Ta(s) -0.34 -2.42 -0.49; N(s) 1.37 -1.37 0.12; N(s) -3.93 1.21 0.10"}}, "run_times": ["a search for a fragment's poses with the learned potential PET-MAD (109 atoms): 1,249 s on 16 vCPUs (Intel Xeon).", "a search for a step's saddles with the learned potential PET-MAD (109 atoms): 441 s on 16 vCPUs (AMD EPYC).", "rev-vdW-DF2 search for a saddle and its ends in our DFT code, with the learned potential PET-MAD choosing the steps, 2 runs (109 atoms): 964 to 1,853 s each on 16 vCPUs (AMD EPYC, Intel Xeon).", "rev-vdW-DF2 relaxation of a slab in our DFT code (96 atoms): 72 s on 16 vCPUs (AMD EPYC).", "rev-vdW-DF2 single point on a slab in our DFT code, with a search for lower electronic states, 3 runs (96 to 109 atoms): 88 to 1,514 s each on 16 vCPUs (AMD EPYC, Intel Xeon).", "r²SCAN+rVV10 single point on a slab in our DFT code, with a search for lower electronic states, 2 runs (96 to 109 atoms): 280 to 567 s each on 16 vCPUs (AMD EPYC).", "optB88-vdW single point on a slab in our DFT code, with a search for lower electronic states, 2 runs (96 to 109 atoms): 127 to 158 s each on 16 vCPUs (Intel Xeon).", "RPBE single point on a slab in our DFT code, with a search for lower electronic states, 2 runs (96 to 109 atoms): 103 to 116 s each on 16 vCPUs (Intel Xeon).", "searches for saddles and their ends with a learned potential, and not DFT (109 atoms): 30 s on one shared H100.", "rev-vdW-DF2 force constants of an adsorbate by finite differences in our DFT code, 3 runs (109 atoms): 790 to 1,630 s each on 16 vCPUs (AMD EPYC, Intel Xeon)."]}